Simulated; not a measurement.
{"formula": "BaAg6Se4", "space_group": "I4/mmm", "property": "lattice thermal conductivity", "of": {"temperature_K": 300}, "method": {"name": "harmonic phonons by finite displacements in r²SCAN", "program": "Our DFT code for the forces and phonopy 4.13 for the interpolation, with our own scripts for the force constants and sums", "known_error": "In our tests of r²SCAN, 11 of 136 crystals with a measured structure had an imaginary mode, and in 7 crystals whose lowest mode was at 20i to 73i cm⁻¹, VASP's lay within 9 cm⁻¹ of it."}, "notes": ["The electrons are smeared by 0.15 eV, which weakens any anomaly that comes from the Fermi surface.", "In a metal an imaginary mode can depend on the functional: in our test on a compound without moments, one of about 70i cm⁻¹ in r²SCAN was a real 75 in PBEsol.", "The k-points can move a metal's low modes far: in our tests a denser mesh raised one by half in one metal, and made a large imaginary one real in another.", "Wavevectors q are in the reciprocal axes of the conventional cell.", "The remaining notes are on the crystal's structure and ground state.", "r²SCAN puts Cu's and Ag's filled d levels too high, so such a compound's gap is typically 0.6 to 1.1 eV too narrow, and can close."], "values": {"conductivity_W_per_m_K": null}, "structure": {"cell": {"a": 4.25, "c": 28.336}, "sites": [["Ag", "4d", 0, 0.5, 0.25], ["Ag", "8g", 0, 0.5, 0.124], ["Ba", "2a", 0, 0, 0], ["Se", "4e", 0, 0, 0.1874], ["Se", "4e", 0, 0, 0.4385]], "relaxed_in": "r²SCAN", "starting_structure": "a calculated one from the Alexandria database"}, "ground_state": {"method": "r²SCAN", "program": "our DFT code", "energy_above_hull_meV_per_atom": 42, "magnetic_order": "none"}, "notes_on_the_results": {"notes": ["No conductivity was calculated, since the Boltzmann equation needs every phonon to be real.", "There are imaginary modes at 1 of the 4 wavevectors that were calculated. The lowest calculated mode is 25i cm⁻¹ at q = (1/2, 1/2, 0). It has 76% of its kinetic energy on Ag and 24% on Se. Ag moves furthest. So the crystal, as calculated, would probably distort at 0 K, unless zero-point motion prevents it. Heat can make such a structure stable, which harmonic phonons can't show."]}, "run_times": {"this_property": ["Our DFT code, r²SCAN single point (11 atoms, 392 k-points): 27 s on 4 vCPUs (AMD EPYC).", "Our DFT code, r²SCAN single point, 55 runs: from 23 s (11 atoms, 1,024 k-points) to 4.5 min (22 atoms, 512 k-points) on 16 vCPUs, summing to 2.0 h.", "phonopy, phonon spectrum and thermal properties from given force constants (11 atoms): 1 s on 4 vCPUs (AMD EPYC).", "phonopy, phonon density of states from given force constants (11 atoms): 2 s on 4 vCPUs (AMD EPYC).", "Together these used 32 vCPU-hours."]}}